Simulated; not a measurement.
{"formula": "MgI2", "space_group": "P-3m1", "property": "relaxed structure and ground state", "method": {"name": "optB86b-vdW", "program": "VASP 6.6.1", "in_general": "The crystal is relaxed with density functional theory in VASP, a plane-wave PAW code, using optB86b-vdW, a nonlocal van der Waals functional, with spin. DFT starts from a learned potential's guess (PET-MAD or PET-OMat) where that lies near the starting structure, and from the starting structure too where the guess goes far. A few collinear magnetic orders are tried wherever a moment survives, and the relaxation keeps the starting symmetry unless such an order lowers it. All this is at 0 K, for perfectly ordered crystals, without zero-point energy, spin–orbit coupling or a Hubbard U. VASP gives the energies, forces and stresses, and our own optimiser moves the atoms and the cell, with the stress corrected for the finite cutoff.", "caveats": ["Spin–orbit coupling, which is left out, may narrow this gap. In our tests on 207 iodides, pooled over methods from PBE and r²SCAN to hybrids and G₀W₀, it took 0.2 eV off the gap in the median, and up to 0.5."]}, "structure": {"cell": {"a": 4.158, "c": 6.854}, "sites": [["Mg", "1a", 0, 0, 0], ["I", "2d", "1/3", "2/3", 0.245]], "relaxed_in": "optB86b-vdW", "starting_structure": "a measured one from the Crystallography Open Database", "before_relaxation": {"space_group": "P-3m1", "cell": {"a": 4.154, "c": 6.862}, "sites": [["Mg", "1a", 0, 0, 0], ["I", "2d", "1/3", "2/3", 0.2424]]}}, "values": {"volume_Å3_per_atom": 34.21, "density_g_per_cm3": 4.5, "formation_energy_eV_per_atom": -1.091, "band_gap_eV": 3.46, "least_direct_gap_eV": 3.63, "magnetic_order": "none"}, "measured": ["Measured at 150 K: a = 4.154 Å and c = 6.862 Å (Brogan et al., Acta Crystallographica C, 2003; COD 2013551). The relaxed volume is 0.1% larger. In the measured cell, the relaxed fractional coordinates put every atom within 0.02 Å of its measured place."], "notes_on_the_results": {"notes": ["Relaxed MgI₂: space group P-3m1, 3 atoms in the primitive cell, 34.21 Å³ per atom, 4.50 g/cm³", "Neighbours: Mg has 6 I at 2.93 Å [MgI₆ octahedron]. I has 3 Mg at 2.93 Å.", "The strongest bonds, judged by their lengths, form layers, and the shortest contact between those is I–I at 4.24 Å.", "Formation energy: −1.091 eV per atom, from hcp Mg (space group P6_3/mmc) and solid I₂ (space group Cmce).", "Magnetism: no moments survive from a start with parallel spins.", "Band gap (optB86b-vdW): 3.46 eV, indirect, from Γ to a point near k = (0, 0.47, 0.33). The least direct gap is 3.63 eV, at Γ. Spin–orbit coupling, which is left out, may narrow this gap. In our tests on 207 iodides, pooled over methods from PBE and r²SCAN to hybrids and G₀W₀, it took 0.2 eV off the gap in the median, and up to 0.5. Here k is in the reciprocal axes of the conventional cell."]}, "run_times": {"this_calculation": ["VASP, optB86b-vdW single point (3 atoms, 75 k-points, spin-polarised, light settings): 29 s on 16 vCPUs (AMD EPYC).", "The learned potential PET-OMat, finite-difference Hessian to precondition DFT's relaxation, 2 runs (3 atoms): 8 to 9 s each on 4 vCPUs (AMD EPYC).", "VASP, optB86b-vdW relaxation, 2 runs (3 atoms): 70 s (240 k-points, 3 steps) and 73 s (75 k-points, 5 steps) on 16 vCPUs (AMD EPYC).", "VASP, optB86b-vdW single point with band energies (3 atoms, 144 k-points, bands at 102 k-points): 33 s on 16 vCPUs (AMD EPYC).", "Together these used 56 vCPU-minutes."]}}